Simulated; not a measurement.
{"formula": "Zr2Fe2Al", "space_group": "Immm", "property": "magnetic moments under pressure", "method": {"name": "r²SCAN, from cells of slightly less and more volume with the shape and atoms relaxed, at 0 K", "program": "dft", "known_error": "In our tests of r²SCAN on three strongly magnetic metals, the net moment's fall with pressure was within 12% of the measured one in two of them, but three times too small in YFe₂, and in 29 crystals whose d ln m/d ln V was 1 or more, another meta-GGA found no magnetic order in half, and typically differed by a factor of two in the rest."}, "notes": ["The remaining notes are on the crystal's structure and ground state.", "r²SCAN puts the magnetic metals Cr, Fe and Co too low in energy beside many of their compounds, so one that has been made can seem unstable, most of all where that element is among its competing phases.", "r²SCAN can give a metal moments that are too large, or that the real one lacks, and can choose the wrong order."], "caution": "The crystal's structure or ground state is in some doubt; see the notes after the results.", "structure": {"cell": {"a": 4.057, "b": 5.248, "c": 7.9}, "sites": [["Zr", "4i", 0, 0, 0.2974], ["Fe", "4g", 0, 0.2846, 0], ["Al", "2b", 0, 0.5, 0.5]], "relaxed_in": "r²SCAN", "starting_structure": "a calculated one from the Alexandria database"}, "values": {"log_moment_slope_with_log_volume": 2.05, "hydrostatic_bulk_modulus_GPa": 116}, "ground_state": {"method": "r²SCAN", "program": "dft", "energy_above_hull_meV_per_atom": 148, "magnetic_order": "antiferromagnetic"}, "notes_on_the_results": {"notes": ["With 2% less and more volume (steps of 0.02 in ln V), and the shape and atoms relaxed, in the same magnetic order, the pressure changes by +2.42 and −2.22 GPa, which is a bulk modulus of 116 GPa. Each 1% of volume changes a by 0.25%, b by 0.31% and c by 0.44%.", "The integral of the spin density's size, which is 1.15 μB per atom, changes by −4.12% when squeezed and by +4.10% when stretched, so d ln m/d ln V is 2.05.", "The remaining notes are on the crystal's structure and ground state.", "In its magnetic order, a distortion shifts atoms by up to 0.03 Å, which is averaged out in the structure that is given."]}, "run_times": {"this_property": ["r²SCAN relaxation in a fixed cell, 7 runs (20 atoms, 288 k-points, spin-polarised): from 58 s (3 steps) to 2.5 min (5 steps) on 16 vCPUs (Intel Xeon), summing to 12 min."]}}